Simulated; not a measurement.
{"formula": "LaBr3", "space_group": "P6_3/m", "property": "relaxed structure and ground state", "method": {"name": "PBE+D3", "program": "dft", "in_general": "The crystal is relaxed with density functional theory in a plane-wave PAW code, using PBE+D3, with spin. That is PBE, a GGA functional, with the D3(BJ) correction for dispersion forces. DFT starts from a learned potential's guess (PET-MAD or PET-OMat) where that lies near the starting structure, and from the starting structure too where the guess goes far. A few collinear magnetic orders are tried wherever a moment survives, and the relaxation keeps the starting symmetry unless such an order lowers it. All this is at 0 K, for perfectly ordered crystals, without zero-point energy, spin–orbit coupling or a Hubbard U."}, "structure": {"cell": {"a": 7.931, "c": 4.496}, "sites": [["La", "2c", "1/3", "2/3", 0.25], ["Br", "6h", 0.3827, 0.0856, 0.25]], "relaxed_in": "PBE+D3", "starting_structure": "a measured one from the Crystallography Open Database", "before_relaxation": {"space_group": "P6_3/m", "cell": {"a": 7.965, "c": 4.512}, "sites": [["La", "2c", "1/3", "2/3", 0.25], ["Br", "6h", 0.3851, 0.0863, 0.25]]}}, "values": {"volume_Å3_per_atom": 30.62, "density_g_per_cm3": 5.13, "formation_energy_eV_per_atom": -2.048, "band_gap_eV": 3.09, "least_direct_gap_eV": 3.12, "magnetic_order": "none"}, "measured": ["Measured at an unlisted temperature: a = 7.965 Å and c = 4.512 Å (Krämer et al., Zeitschrift für anorganische und allgemeine Chemie 575, 61, 1989; COD 1540318). The relaxed volume is 1.2% smaller. In the measured cell, the relaxed fractional coordinates put every atom within 0.02 Å of its measured place."], "notes_on_the_results": {"notes": ["Relaxed LaBr₃: space group P6_3/m, 8 atoms in the primitive cell, 30.62 Å³ per atom, 5.13 g/cm³", "Neighbours: La has 9 Br (6 at 3.09 and 3 at 3.15 Å) [LaBr₉ tricapped trigonal prism]. Br has 3 La (2 at 3.09 and 1 at 3.15 Å).", "Formation energy: −2.048 eV per atom, from double hcp La (space group P6_3/mmc) and solid Br₂ (space group Cmce).", "Magnetism: no moments survive from a start with parallel spins.", "Band gap (PBE+D3): 3.09 eV, indirect, from Γ to A. The least direct gap is 3.12 eV, at Γ."]}, "run_times": {"this_calculation": ["PBE+D3 single point, 2 runs (8 atoms): 8 s (225 k-points) and 20 s (45 k-points, spin-polarised) on 4 vCPUs (Intel Xeon).", "PBE+D3 relaxation (8 atoms, 45 k-points, 6 steps): 7 s on 4 vCPUs (Intel Xeon).", "PBE+D3 single point with band energies, 2 runs (8 atoms, 45 k-points): 5 s (bands at 20 k-points) and 10 s (bands at 57 k-points) on 4 vCPUs (AMD EPYC).", "s-dftd3, D3 dispersion energies at several volumes (8 atoms): 1 s on 4 vCPUs (Intel Xeon).", "Together these used 3.4 vCPU-minutes."]}}